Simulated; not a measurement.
{"formula": "NaAgGaCl5", "space_group": "C2/c", "property": "relaxed structure and formation energy", "method": {"name": "r²SCAN+rVV10", "program": "dft"}, "notes": ["A learned potential took the relaxation's first steps, and DFT finished it. No distortion of lower symmetry was looked for, except any that an order of spins or orbitals brings, so the crystal may be unstable against one.", "The hull is built from a list of measured and predicted phases of these elements, in the same method. Most of those were relaxed by a learned potential and then loosely by DFT, which in a few left the potential's cell as it was.", "In our tests the cohesive energies of 22 transition metals missed by 0.4 eV per atom on average, and a compound carries its elements' errors in proportion.", "A label such as Cl1 counts that element's sites, in the structure's order.", "The formation energy is relative to bcc Na, fcc Ag, α-Ga and Cl₂ molecules.", "Our list of phases has no other structure of this formula, so none was compared.", "r²SCAN+rVV10 puts Cu's and Ag's filled d levels too high, so such a compound's gap is typically 1 to 2 eV too narrow, and can close."], "values": {"formation_energy_eV_per_atom": -1.369, "energy_above_hull_meV_per_atom": 67, "cohesive_energy_eV_per_atom": 3.11, "band_gap_eV": 3.57, "gap_is_direct": false, "least_direct_gap_eV": 3.59, "density_g_per_cm3": 3.02, "volume_Å3_per_atom": 25.99, "magnetic_order": "none", "dimensions_of_bonding": 3, "is_polar": false, "nearest_neighbours_Å": {"Ga–Cl": 2.17, "Ag–Cl": 2.42, "Na–Cl": 2.61}, "neighbours": {"Na": "6 Cl (2 at 2.61, 2 at 2.80 and 2 at 2.96 Å) [NaCl₆ octahedron, uneven bonds, angles 79 to 101°]", "Ag": "5 Cl (1 at 2.42, 2 at 2.70 and 2 at 3.22 Å) [2 more Cl at 3.62 Å]", "Ga": "4 Cl (2 at 2.17 and 2 at 2.21 Å) [GaCl₄ tetrahedron, angles 103 to 112°]", "Cl1": "1 Ag at 2.42 Å and 2 Na at 2.61 Å", "Cl2": "1 Ga at 2.17 Å, 1 Na at 2.80 Å and 1 Ag at 3.22 Å", "Cl3": "1 Ga at 2.21 Å, 1 Ag at 2.70 Å and 1 Na at 2.96 Å"}, "shortest_distances_of_other_pairs_Å": {"Ag–Ga": 3.45}, "lowest_mixture_of_other_formulas": [{"formula": "NaGaCl4", "space_group": "P2_12_12_1", "share_of_atoms": 0.75, "formation_energy_eV_per_atom": -1.69, "structure_is_from": "the Materials Project"}, {"formula": "AgCl", "space_group": "Fm-3m", "share_of_atoms": 0.25, "formation_energy_eV_per_atom": -0.673, "structure_is_from": "the Materials Project"}], "energy_above_that_mixture_meV_per_atom": 67}, "structure": {"cell": {"a": 9.306, "b": 10.641, "c": 9.341, "beta": 115.98}, "sites": [["Na", "4a", 0, 0, 0], ["Ag", "4e", 0, 0.3359, 0.25], ["Ga", "4e", 0, 0.6598, 0.25], ["Cl", "4e", 0, 0.1086, 0.25], ["Cl", "8f", 0.1309, 0.2263, 0.6547], ["Cl", "8f", 0.1614, 0.4694, 0.9357]], "relaxed_in": "r²SCAN+rVV10", "before_relaxation": {"source": "a calculated one from the Alexandria database", "space_group": "C2/c", "cell": {"a": 10.145, "b": 10.743, "c": 9.936, "beta": 117.03}, "sites": [["Na", "4a", 0, 0, 0], ["Ag", "4e", 0, 0.327, 0.25], ["Ga", "4e", 0, 0.6513, 0.25], ["Cl", "4e", 0, 0.1018, 0.25], ["Cl", "8f", 0.1096, 0.2361, 0.6474], ["Cl", "8f", 0.1608, 0.4807, 0.9181]]}}, "notes_on_the_results": {"notes": ["Through its 6 Cl, Na shares edges with 2 Ag, and corners with 2 Na (Na–Cl–Na 127°), 2 Ag and 4 Ga. Through its 5 Cl, Ag shares edges with 2 Na and 1 Ga, and corners with 2 Na and 2 Ga. Through its 4 Cl, Ga shares an edge with 1 Ag, and corners with 4 Na and 2 Ag.", "No moments survive from a start with parallel spins.", "The band gap is indirect, from a point near k = (0.67, 0, −0.47) to Γ. The least direct gap lies at Γ. Here k is in the reciprocal axes of the conventional cell."], "on_the_method": {"known_error": "On compounds with a large volume per atom in our tests, it missed measured formation enthalpies by 0.06 eV per atom and volumes by 1.7% on average. Its competing phases and elements may have used any of our builds. Put on one zero, their energies agreed within 0.13 meV per atom in nine of ten, but about one magnetic run in fifty ended in another state."}}, "run_times": {"relaxation_and_ground_state": ["The learned potential PET-MAD, first guess at the structure, which DFT may not use (16 atoms): 19 s on 4 vCPUs (AMD EPYC).", "r²SCAN+rVV10 single point, 2 runs (16 atoms): 9 s (30 k-points, spin-polarised) and 14 s (96 k-points) on 16 vCPUs (Intel Xeon).", "r²SCAN+rVV10 relaxation (16 atoms, 30 k-points, 7 steps): 6 s on 16 vCPUs (AMD EPYC).", "r²SCAN+rVV10 single point with band energies, 2 runs (16 atoms, 30 k-points): 6 s (bands at 73 k-points) and 13 s (bands at 15 k-points) on 16 vCPUs.", "r²SCAN+rVV10 single point with band energies (16 atoms, 30 k-points, bands at 10 k-points): 22 s on 4 vCPUs (Intel Xeon).", "Together these used 16 vCPU-minutes."]}}